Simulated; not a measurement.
{"formula": "CsErGeSe3", "space_group": "P2_1/m", "property": "Bader charges", "method": {"name": "r²SCAN+rVV10, with Bader's analysis of the density", "program": "our DFT code", "known_error": "In our tests on ten compounds of lanthanides with 4f in the core, our DFT code's charge on the lanthanide was 0.03 to 0.08 e higher than VASP's, and no other element's differed by more."}, "notes": ["Sites are numbered by element in the order of the structure's list, and are given only where an element's atoms differ by 0.05 e or more.", "A Bader charge is not an oxidation state: in a salt it's usually smaller, and in an alloy it also counts how the atoms share the space.", "Our own script averages the atoms' charges, and gives any maximum of the density on a bond between two like atoms of a non-metal or metalloid to those atoms.", "The remaining notes are on the crystal's structure and ground state.", "Er is calculated as trivalent, with its 4f electrons held in the core, so their moment and levels are left out. Its PAW file is pslibrary's, regenerated with an added f projector that was set by agreement with VASP.", "The gap in r²SCAN+rVV10 is typically 20 to 30% too narrow, by our tests."], "values": {"mean_charges_e": {"Cs": 0.8, "Er": 1.89, "Ge": 0.58, "Se": -1.09}, "charges_of_unlike_sites_e": {"Se1": -1.05, "Se2": -1.3, "Se3": -0.92}, "mean_basin_volumes_Å3": {"Cs": 37.2, "Er": 15.4, "Ge": 19.5, "Se": 36.7}}, "structure": {"cell": {"a": 9.054, "b": 4.009, "c": 11.356, "beta": 112.92}, "sites": [["Cs", "2e", 0.2299, 0.25, 0.2759], ["Er", "2e", 0.6303, 0.25, 0.156], ["Ge", "2e", 0.1262, 0.25, 0.5578], ["Se", "2e", 0.1266, 0.25, 0.773], ["Se", "2e", 0.6029, 0.25, 0.9027], ["Se", "2e", 0.6753, 0.25, 0.4196]], "relaxed_in": "r²SCAN+rVV10", "starting_structure": "a calculated one from the Alexandria database"}, "ground_state": {"method": "r²SCAN+rVV10", "program": "our DFT code", "energy_above_hull_meV_per_atom": 18, "magnetic_order_without_4f_moments": "none"}, "notes_on_the_results": {"notes": ["The basins leave out 4% of the cell, where the density is under 0.001 electrons per bohr³."]}, "run_times": {"this_property": ["Our DFT code, r²SCAN+rVV10 single point with Bader charges (12 atoms, 120 k-points): 23 s on 16 vCPUs (Intel Xeon)."]}}